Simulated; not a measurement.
{"subject": "A step of wet etching: the B–O bond of [B(OH)F₂–OSiH₃]⁻, attacked in water by HF, with 3 further water molecules", "context": "The cluster is a free molecule that stands for one site of borosilicate glass, with no lattice to hold it. The etchant is met in dilute HF. Clusters and etchants are crossed systematically, so this needn't be a workable etch, and one step's rate isn't a film's etch rate.", "cluster_smiles": "O[B-:1](F)(F)[O:2][SiH3]", "etchant_smiles": "[FH:3]", "numbered_atoms": "1 is the centre, 2 leaves it, and 3 or an atom like it attacks. Protons on N, O, S and halogens are free to move, so the names are of the starting forms.", "total_charge": -1, "method": {"search": "A learned potential (OrbMol-v2), with a correction for the solvent that we fitted to DFT, searched at random for the complexes, intermediates and saddles, with protons passing directly or by way of the other molecules. It kept only paths on which the named etchant breaks the named bond, though a water may bind the centre too, and which leave the cluster's other bonds whole. So an attack by another of the molecules, on another bond or on a capping group may be faster. Most of that search ran on a quicker network that we taught to copy the potential, which then refined the lowest. All structures are closed shells, so no path by way of radicals, or of the solid's own electrons and holes, was searched.", "structures_and_vibrations": "B3LYP-D4 in PySCF, in a C-PCM continuum of water with SMD's radii (but at least 2 Å for metals), then converged the lowest candidates, followed each saddle downhill to both its ends by relaxations in short steps, and gave the vibrations, by differences of its forces. Its basis is def2-SVP on H to F, and def2-TZVP on heavier atoms without the main groups' f functions, with diffuse functions on N, chalcogens and halogens. Every structure, vibration and energy here is from DFT or beyond. ", "energies": "Final energies are single points by PySCF, in the def2-TZVPD basis with density fitting, in SMD's continuum of water at 25 °C, with SMD18's radii for Br and I and at least 2 Å for each metal. Elements past Kr have def2's scalar-relativistic core potentials, and there is no other relativity, no spin–orbit coupling and no counterpoise correction. The second continuum is C-PCM, with 1.2 times the van der Waals radii (1.32 Å for H, and at least 2.4 Å for metals) and no surface tensions. The values in a vacuum are on the same structures. There most ions with two or more negative charges don't bind their last electrons, which only the basis holds in. CCSD(T) is a composite estimate of its basis limit in a vacuum, with ωB97M-V's solvation energy added: Hartree–Fock in quadruple zeta, MP2's correlation extrapolated from triple and quadruple zeta (both by PySCF), and Psi4's DLPNO-CCSD(T) less its local MP2 in triple zeta, with its normal cut-offs, but for a tight one on pairs and looser ones on triples. The bases are jun-cc-pV(n+d)Z for H, B to F and Al to Cl, cc-pwCVnZ for the d block, and aug-cc-pwCVnZ less its highest diffuse shell for the heavier p block, with core potentials from Cu on. The d block's outer cores and the heavier p block's d shells are correlated, and other cores are frozen. On 14 small reactions of ours, the local approximation was 0.014 eV (0.6% of their mean size) from canonical CCSD(T) on average, and at most 0.04 eV (3%), and bound every complex a little too weakly.", "charges_and_bond_orders": "Charges, Wiberg's bond orders (both in intrinsic atomic orbitals) and frontier levels are ωB97M-V's in SMD. Atoms are numbered by their lines in that point's own structure, and angles are in degrees.", "free_energies": "A free energy adds to each method's energy the zero-point and thermal terms of a rigid rotor and harmonic oscillator, with Grimme's free-rotor entropy for soft modes, at 1 mol/L. Each state is the lowest arrangement that was found for it, with no symmetry number or entropy of conformers, so values are for one bond. Changes of conformer and of hydrogen bonds, the moves of protons away from an intermediate's centre or within the reactants' and products' complexes, and a metal's uptake of water are all taken to be fast.", "barriers_and_rates": "The barrier is the largest rise in free energy along the path, from the separate reactants, their complex, or any intermediate that is reached before that rise's top. B3LYP-D4, with estimated thermal terms, judges which minima off the path are so reached. But where such a minimum seemed deep enough to raise the barrier, and its way in lay within about 30 kJ/mol of that top, ωB97M-V at 25 °C settles it for all methods. Every method's barrier is along the path that is lowest by ωB97M-V, which needn't be its own lowest. Rates are Eyring's, with no tunnelling or recrossing. The continuum is that of pure water at 25 °C at every temperature, which is a rough stand-in for a hot or concentrated bath, and its own entropy is counted in the energy. Bringing molecules together costs a gas's entropy here, so a barrier from the separate reactants probably grows too fast with temperature, by roughly 15 kJ/mol in 100 K, and these rates give no reliable activation energy."}, "known_errors": "These calculations missed their check against measurements, in every method. On 31 measured rates of molecules in water, ωB97M-V's barriers are 13 kJ/mol (17%) off on average, which is over a hundredfold in rate. It orders 49 of 53 clearly different pairs of molecules' rates rightly, but its differences are about as far off as the measured ones are large. Against 19 etch rates of Si, Ge and their compounds, each taken as one site's barrier, it's 27 kJ/mol (30%) off, and orders only 16 of 21 clear pairs rightly, so it doesn't predict selectivities. Its 22 activation energies are 30 kJ/mol (51%) too low on average. No molecule tested an oxidation, fluoride's attack on Si, or any bond of Si or Ge but Si–O, and nothing tested HfO₂, ZrO₂, a low-k film or any III–V compound but AlN. For four reactions of fluoroborates, ωB97M-V's barriers are 16 kJ/mol (17%) off on average. In our own tests, three new searches in place of the one, with an earlier and less thorough way of following them up, moved 102 barriers by 4 kJ/mol (6%) on average, 13 of them by over 10, and by at most 26. Converging and vibrating the structures again in a triple-zeta basis on every atom moved 21 smaller cases' barriers by 1.2 kJ/mol (1.4%) on average, and by at most 4. The forces leave out the grid's response. Adding it, on a finer grid, moved 34 structures' free energies by 0.3 kJ/mol on average (0.4% of a typical barrier), and by at most 3.", "separate_reactants": {"about": "The zero of every level is the cluster alone at 1 mol/L, and the etchant together with its waters at 1 mol/L, each in the continuum.", "cluster": {"centre": "B2", "centre's_charge": 1.0, "centre's_neighbours": [{"atoms": "B2–O5", "group": "O(Si), which leaves", "length_ang": 1.451, "bond_order": 0.78, "charge": -0.93, "hydrogen_bonds_accepted": 0}, {"atoms": "B2–O1", "group": "OH", "length_ang": 1.447, "bond_order": 0.81, "charge": -0.83, "hydrogen_bonds_accepted": 0, "angle_from_the_leaving_atom": 111}, {"atoms": "B2–F3", "group": "F", "length_ang": 1.44, "bond_order": 0.68, "charge": -0.55, "hydrogen_bonds_accepted": 0, "angle_from_the_leaving_atom": 109}, {"atoms": "B2–F4", "group": "F", "length_ang": 1.446, "bond_order": 0.67, "charge": -0.55, "hydrogen_bonds_accepted": 0, "angle_from_the_leaving_atom": 110}], "highest_filled_eV": -10.496, "lowest_empty_eV": 0.838}, "etchant_with_its_waters": {"molecules": "HF + 3 H₂O", "highest_filled_eV": -11.694}}, "mechanism": "dissociative: the bond breaks before the new group binds", "lowest_path_found": [{"point": "the reactants' complex", "molecules": "BSiH₄O₂F₂⁻ + HF + 3 H₂O", "free_energy_at_25_C_kJ_per_mol": {"ωB97M-V": 14.8, "PBE0-D3(BJ)": 12.1, "r²SCAN-D4": 9.0, "LC-ωPBE-D3(BJ)": 16.2, "CCSD(T)": 15.5, "ωB97M-V in C-PCM": 9.9}, "energy_without_thermal_terms_by_ωB97M-V_kJ_per_mol": -39.6, "centre": "B2", "centre's_charge": 1.0, "centre's_neighbours": [{"atoms": "B2–O5", "group": "O(Si), which leaves", "length_ang": 1.461, "bond_order": 0.75, "charge": -0.91, "hydrogen_bonds_accepted": 1}, {"atoms": "B2–O1", "group": "OH", "length_ang": 1.47, "bond_order": 0.73, "charge": -0.72, "hydrogen_bonds_accepted": 1, "angle_from_the_leaving_atom": 112}, {"atoms": "B2–F3", "group": "F", "length_ang": 1.424, "bond_order": 0.71, "charge": -0.52, "hydrogen_bonds_accepted": 0, "angle_from_the_leaving_atom": 110}, {"atoms": "B2–F4", "group": "F", "length_ang": 1.42, "bond_order": 0.72, "charge": -0.52, "hydrogen_bonds_accepted": 0, "angle_from_the_leaving_atom": 109}]}, {"point": "saddle 1", "what": "Between the two ends of its descents, B2–O5 breaks and H15 moves from O8 to O5.", "unstable_mode_per_cm": "65i", "that_mode_mostly_changes": ["B2–O5"], "free_energy_at_25_C_kJ_per_mol": {"ωB97M-V": 70.2, "PBE0-D3(BJ)": 68.5, "r²SCAN-D4": 60.8, "LC-ωPBE-D3(BJ)": 78.4, "CCSD(T)": 73.4, "ωB97M-V in C-PCM": 64.8}, "energy_without_thermal_terms_by_ωB97M-V_kJ_per_mol": 17.1, "centre": "B2", "centre's_charge": 1.08, "centre's_neighbours": [{"atoms": "B2–O5", "group": "OH(Si), which leaves", "length_ang": 2.308, "bond_order": 0.15, "charge": -0.89, "hydrogen_bonds_accepted": 0}, {"atoms": "B2–O1", "group": "OH", "length_ang": 1.337, "bond_order": 1.08, "charge": -0.79, "hydrogen_bonds_accepted": 0, "angle_from_the_leaving_atom": 100}, {"atoms": "B2–F3", "group": "F", "length_ang": 1.354, "bond_order": 0.82, "charge": -0.46, "hydrogen_bonds_accepted": 0, "angle_from_the_leaving_atom": 91}, {"atoms": "B2–F4", "group": "F", "length_ang": 1.354, "bond_order": 0.82, "charge": -0.46, "hydrogen_bonds_accepted": 0, "angle_from_the_leaving_atom": 94}]}, {"point": "intermediate 1", "what": "an intermediate with the bond broken and nothing in its place", "molecules": "BHOF₂ + SiH₄O + F⁻ + 3 H₂O", "free_energy_at_25_C_kJ_per_mol": {"ωB97M-V": 64.8, "PBE0-D3(BJ)": 62.5, "r²SCAN-D4": 55.6, "LC-ωPBE-D3(BJ)": 72.5, "CCSD(T)": 67.3, "ωB97M-V in C-PCM": 59.9}, "energy_without_thermal_terms_by_ωB97M-V_kJ_per_mol": 16.2, "centre": "B2", "centre's_charge": 1.1, "centre's_neighbours": [{"atoms": "B2–O5", "group": "OH(Si), which leaves", "length_ang": 2.561, "bond_order": 0.09, "charge": -0.91, "hydrogen_bonds_accepted": 0}, {"atoms": "B2–O1", "group": "OH", "length_ang": 1.329, "bond_order": 1.11, "charge": -0.79, "hydrogen_bonds_accepted": 0, "angle_from_the_leaving_atom": 97}, {"atoms": "B2–F3", "group": "F", "length_ang": 1.349, "bond_order": 0.83, "charge": -0.46, "hydrogen_bonds_accepted": 0, "angle_from_the_leaving_atom": 88}, {"atoms": "B2–F4", "group": "F", "length_ang": 1.349, "bond_order": 0.83, "charge": -0.45, "hydrogen_bonds_accepted": 0, "angle_from_the_leaving_atom": 93}]}, {"point": "held point 1", "what": "No lower saddle was found for this part, in which B2–F7 forms. In its place this is the structure relaxed with B2–F7 held apart, from which DFT falls to the bonded side when it's let go.", "force_left_on_that_bond_eV_per_ang": 0.04, "free_energy_at_25_C_kJ_per_mol": {"ωB97M-V": 73.4, "PBE0-D3(BJ)": 71.1, "r²SCAN-D4": 65.1, "LC-ωPBE-D3(BJ)": 79.7, "CCSD(T)": 75.2, "ωB97M-V in C-PCM": 73.7}, "energy_without_thermal_terms_by_ωB97M-V_kJ_per_mol": 27.1, "centre": "B2", "centre's_charge": 1.11, "centre's_neighbours": [{"atoms": "B2–O5", "group": "OH(Si), which leaves", "length_ang": 3.804, "bond_order": 0, "charge": -0.96, "hydrogen_bonds_accepted": 0}, {"atoms": "B2–O1", "group": "OH", "length_ang": 1.331, "bond_order": 1.1, "charge": -0.75, "hydrogen_bonds_accepted": 1, "angle_from_the_leaving_atom": 134}, {"atoms": "B2–F3", "group": "F", "length_ang": 1.342, "bond_order": 0.85, "charge": -0.44, "hydrogen_bonds_accepted": 0, "angle_from_the_leaving_atom": 68}, {"atoms": "B2–F4", "group": "F", "length_ang": 1.343, "bond_order": 0.85, "charge": -0.44, "hydrogen_bonds_accepted": 0, "angle_from_the_leaving_atom": 70}, {"atoms": "B2–F7", "group": "F", "length_ang": 3.009, "bond_order": 0.04, "charge": -0.67, "hydrogen_bonds_accepted": 3, "angle_from_the_leaving_atom": 41}]}, {"point": "the products' complex", "molecules": "BHOF₃⁻ + SiH₄O + 3 H₂O", "free_energy_at_25_C_kJ_per_mol": {"ωB97M-V": 1.3, "PBE0-D3(BJ)": -0.7, "r²SCAN-D4": -2.6, "LC-ωPBE-D3(BJ)": 6.0, "CCSD(T)": 0.8, "ωB97M-V in C-PCM": -1.9}, "energy_without_thermal_terms_by_ωB97M-V_kJ_per_mol": -55.9, "centre": "B2", "centre's_charge": 1.07, "centre's_neighbours": [{"atoms": "B2–O5", "group": "OH(Si), which leaves", "length_ang": 3.674, "bond_order": 0, "charge": -0.92, "hydrogen_bonds_accepted": 1}, {"atoms": "B2–O1", "group": "OH", "length_ang": 1.434, "bond_order": 0.81, "charge": -0.8, "hydrogen_bonds_accepted": 1}, {"atoms": "B2–F3", "group": "F", "length_ang": 1.415, "bond_order": 0.71, "charge": -0.53, "hydrogen_bonds_accepted": 0}, {"atoms": "B2–F4", "group": "F", "length_ang": 1.446, "bond_order": 0.66, "charge": -0.52, "hydrogen_bonds_accepted": 1}, {"atoms": "B2–F7", "group": "F", "length_ang": 1.422, "bond_order": 0.71, "charge": -0.53, "hydrogen_bonds_accepted": 0}]}], "barrier": {"at_25_C_kJ_per_mol": {"ωB97M-V": 73.4, "PBE0-D3(BJ)": 71.1, "r²SCAN-D4": 65.1, "LC-ωPBE-D3(BJ)": 79.7, "CCSD(T)": 75.2, "ωB97M-V in C-PCM": 73.7}, "range_over_the_methods_kJ_per_mol": 14.6, "that_range_as_percent_of_ωB97M-V's_barrier": 20, "by_ωB97M-V_it_runs": "from the separate reactants to held point 1", "its_parts_by_ωB97M-V_kJ_per_mol": {"energy_in_a_vacuum": -29.9, "the_continuum": 57.0, "zero_point_energy": 2.7, "thermal_enthalpy": 3.8, "minus_T_times_entropy": 39.8}, "the_same_rise_by_the_structures'_B3LYP-D4_kJ_per_mol": 69.6}, "rates": [{"celsius": 25, "barrier_by_ωB97M-V_kJ_per_mol": 73.4, "log10_of_the_rate_per_second_with_1_mol_per_L_of_etchant": {"ωB97M-V": -0.1, "PBE0-D3(BJ)": 0.3, "r²SCAN-D4": 1.4, "LC-ωPBE-D3(BJ)": -1.2, "CCSD(T)": -0.4, "ωB97M-V in C-PCM": -0.1}, "log10_of_the_dilute_rate_constant_from_the_separate_reactants_by_ωB97M-V_L_per_mol_s": -0.1}, {"celsius": 80, "barrier_by_ωB97M-V_kJ_per_mol": 81.9, "log10_of_the_rate_per_second_with_1_mol_per_L_of_etchant": {"ωB97M-V": 0.8, "PBE0-D3(BJ)": 1.1, "r²SCAN-D4": 2.0, "LC-ωPBE-D3(BJ)": -0.2, "CCSD(T)": 0.5, "ωB97M-V in C-PCM": 0.7}}], "net_reaction": {"about": "That bond's reaction with the neutral reagent, between separate molecules in the continuum with no explicit water, each at 1 mol/L but for water, which is pure. Against eight measured equilibria, ωB97M-V's net reactions are 28 kJ/mol (109%) too favourable for the four in which HF replaces a borate's OH, and 6 (47%) off on average for the rest. Against the NBS tables (Wagman et al., J. Phys. Chem. Ref. Data 11, Suppl. 2, 1982), ωB97M-V in SMD hydrates a lone HF 14 kJ/mol (43%) too weakly, and a water 4 kJ/mol (16%) too strongly, which by itself makes the side with HF too high.", "smiles": "F + O[B-](F)(F)O[SiH3] >> O[B-](F)(F)F + O[SiH3]", "free_energy_at_25_C_kJ_per_mol": {"ωB97M-V": -45.3, "PBE0-D3(BJ)": -46.5, "r²SCAN-D4": -47.3, "LC-ωPBE-D3(BJ)": -46.0, "CCSD(T)": -45.2, "ωB97M-V in C-PCM": -43.8}, "energy_without_thermal_terms_by_ωB97M-V_kJ_per_mol": -40.0}, "other_saddles_or_held_points": {"about": "These are the structures' own B3LYP-D4 energies, with no thermal terms, above the reactants' complex. None is on the paths above.", "list": [{"between": ["the products' complex", "an intermediate with the bond broken and nothing in its place"], "is_a_saddle": true, "energy_kJ_per_mol": 81.1, "changing_bonds_ang": ["B–F 2.23", "O–H 1.55", "F–H 1.13", "O–H 1.23", "O–H 1.02"]}, {"between": ["the reactants' complex", "an intermediate with the bond broken and nothing in its place"], "is_a_saddle": true, "energy_kJ_per_mol": 81.2, "changing_bonds_ang": ["O–H 1.28", "B–O 2.86", "O–H 1.15"]}, {"between": ["an intermediate with the bond broken and nothing in its place", "an intermediate with the bond broken and nothing in its place"], "is_a_saddle": true, "energy_kJ_per_mol": 84.9, "changing_bonds_ang": ["O–H 1.31", "O–H 1.12"]}, {"between": ["the products' complex", "an intermediate with the bond broken and nothing in its place"], "is_a_saddle": true, "energy_kJ_per_mol": 89.7, "changing_bonds_ang": ["O–H 1.06", "B–F 2.27", "O–H 1.43", "O–H 1.53", "F–H 1.12", "O–H 1.24", "O–H 1.03"]}]}, "starts_in_the_search": 9525, "doubts": ["Some of these results are doubtful; see the notes after them."], "series": ["B⁻–OSiH₃, with OH or F on the centre, in which what changes is the number of F groups on the centre", "[B(OH)F₂–OSiH₃]⁻ with each etchant"], "structures_ang": {"the separate cluster": ["O 1.207 1.140 -0.076", "B 0.463 0.500 0.987", "F 0.116 1.437 2.025", "F 1.267 -0.514 1.631", "O -0.758 -0.089 0.471", "Si -1.013 -0.805 -0.977", "H 2.064 1.460 0.237", "H 0.062 -1.778 -1.314", "H -1.102 0.183 -2.085", "H -2.305 -1.533 -0.898"], "the reactants' complex": ["O 1.072 -0.374 1.438", "B 0.461 0.962 1.386", "F -0.180 1.188 2.637", "F 1.484 1.931 1.207", "O -0.510 1.088 0.302", "Si -2.139 1.300 0.411", "F -0.420 -2.217 1.367", "O 0.448 0.023 -2.010", "O 2.700 -0.788 -0.698", "O -1.218 -2.178 -1.300", "H 0.244 -1.384 1.410", "H -2.663 1.283 -0.975", "H -2.477 2.602 1.040", "H -2.785 0.215 1.191", "H 0.099 0.530 -1.234", "H 0.372 0.612 -2.775", "H 3.418 -0.141 -0.760", "H 2.008 -0.469 -1.327", "H 1.725 -0.514 0.703", "H -0.670 -1.449 -1.657", "H -0.968 -2.220 -0.354"], "saddle 1": ["O 1.680 -1.301 -0.604", "B 0.790 -1.031 -1.564", "F -0.541 -1.233 -1.420", "F 1.213 -0.873 -2.841", "O 0.525 1.235 -1.213", "Si 1.726 2.265 -1.690", "F 0.768 -1.336 1.717", "O -0.213 1.073 1.294", "O -1.644 -2.294 1.664", "O -2.845 0.137 1.272", "H 1.301 -1.360 0.341", "H 1.531 3.609 -1.088", "H 3.066 1.759 -1.295", "H 1.661 2.363 -3.167", "H 0.239 1.229 -0.243", "H 0.196 0.198 1.530", "H -1.178 0.874 1.272", "H -0.698 -1.977 1.723", "H -1.837 -2.690 2.527", "H -2.503 -0.784 1.402", "H -3.236 0.137 0.385"], "intermediate 1": ["O 1.612 -1.309 -0.686", "B 0.686 -1.106 -1.617", "F -0.641 -1.215 -1.395", "F 1.041 -0.956 -2.910", "O 0.452 1.420 -1.267", "Si 1.797 2.304 -1.625", "F 0.817 -1.285 1.659", "O -0.268 1.092 1.252", "O -1.569 -2.316 1.734", "O -2.863 0.053 1.263", "H 1.276 -1.340 0.283", "H 1.648 3.718 -1.192", "H 3.011 1.746 -0.974", "H 1.965 2.256 -3.096", "H 0.170 1.338 -0.304", "H 0.182 0.235 1.472", "H -1.223 0.851 1.237", "H -0.633 -1.970 1.747", "H -1.724 -2.676 2.620", "H -2.486 -0.849 1.424", "H -3.250 0.009 0.376"], "held point 1": ["O -1.093 2.063 0.220", "B -0.807 1.307 -0.838", "F -1.791 0.843 -1.624", "F 0.442 1.002 -1.225", "O -0.530 -2.441 -1.429", "Si 0.517 -2.091 -2.645", "F -0.442 -1.215 0.762", "O 1.701 -0.108 1.659", "O 0.945 2.471 1.798", "O -2.412 -0.011 1.996", "H -0.300 2.294 0.802", "H 1.857 -1.711 -2.126", "H 0.024 -0.991 -3.515", "H 0.649 -3.312 -3.480", "H -0.491 -1.924 -0.558", "H 1.907 -0.532 2.506", "H 0.878 -0.570 1.322", "H 1.302 1.541 1.799", "H 1.644 3.016 1.406", "H -1.682 -0.511 1.543", "H -2.317 0.881 1.625"], "the products' complex": ["O 0.393 -0.242 1.789", "B 1.702 0.260 2.087", "F 2.439 -0.741 2.763", "F 2.436 0.605 0.891", "O -1.219 1.471 0.217", "Si -2.626 0.781 -0.311", "F 1.664 1.432 2.891", "O 0.299 -0.986 -2.421", "O 0.932 1.434 -1.323", "O 0.325 -2.268 -0.015", "H 1.560 1.195 -0.613", "H -2.499 -0.695 -0.414", "H -3.017 1.317 -1.640", "H -3.666 1.111 0.691", "H 0.301 -1.506 -1.576", "H 0.348 -1.546 0.669", "H -0.176 0.426 1.354", "H 0.769 0.581 -1.801", "H -0.440 1.517 -0.416", "H -0.501 -2.745 0.153", "H 0.975 -1.401 -2.977"]}, "notes_on_the_results": {"doubts": ["The highest point of the climb is held point 1, and no saddle, so the barrier is only a rough one."]}, "run_times": ["search by a learned potential (OrbMol-v2) plus a model of solvation, 2 runs (11 to 21 atoms): 238 to 939 s each on 16 vCPUs (AMD EPYC).", "convergence of saddles, with the descents to their ends, by B3LYP-D4 in C-PCM water, in PySCF, 7 runs (21 atoms): 306 to 757 s each on 8 vCPUs (AMD EPYC, Intel Xeon).", "relaxation of the lowest candidates by B3LYP-D4 in C-PCM water, in PySCF, 3 runs (21 atoms): 315 to 400 s each on 8 vCPUs (AMD EPYC).", "vibrations by B3LYP-D4 in C-PCM water, in PySCF, 5 runs (21 atoms): 353 to 452 s each on 16 vCPUs (AMD EPYC, Intel Xeon).", "def2-TZVPD single points in PySCF, in four functionals in SMD water, and in ωB97M-V also in C-PCM and a vacuum, 15 runs (2 to 21 atoms): 11 to 652 s each on 4 vCPUs (AMD EPYC, Intel Xeon).", "search by a learned potential (OrbMol-v2) plus a model of solvation, 4 runs (2 to 10 atoms): 11 to 236 s each on 4 vCPUs (AMD EPYC, Intel Xeon).", "relaxation of the lowest candidates by B3LYP-D4 in C-PCM water, in PySCF, 5 runs (2 to 11 atoms): 12 to 206 s each on 4 vCPUs (AMD EPYC, Intel Xeon).", "vibrations by B3LYP-D4 in C-PCM water, in PySCF, 5 runs (2 to 11 atoms): 7 to 122 s each on 4 vCPUs (AMD EPYC, Intel Xeon)."]}